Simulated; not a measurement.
{"fragment": "NH", "formula": "HN", "face": "tetragonal MoSi₂(112)", "about": "Part of a network of reactions for the thermal atomic layer deposition of MoSi2 on itself. The slab was cut from the crystal at rev-vdW-DF2's lattice (a = 3.215, c = 7.867 Å), and is 8.3 Å thick, with its lowest 57% of atoms held and Si outermost. In rev-vdW-DF2 it had the lowest surface energy of 19 endings of 9 low-index faces that aren't polar, each in its smallest cell, at chemical potentials midway between those of the film's equilibria with its two neighbouring solids. In rev-vdW-DF2's tests of this slab with Cl, CO and an adatom, a finer k-mesh than the energies' moved an energy of adsorption by up to 0.02 eV (1.8%), a wider cell (where the site was the same) by 0.03 eV (2.3%), and more held layers by 0.09 eV (7.4%), where the percentages are of those energies' mean size. Its outer atoms shift off their symmetric places, in patterns that lie within 0.02 eV a cell of one another. The film is taken to be this form of the crystal, though it may grow in another, or be amorphous.", "method": "Plane-wave PAW DFT. rev-vdW-DF2 made the structures and vibrations, from starts that learned potentials proposed, and r²SCAN+rVV10, optB88-vdW and RPBE are single points on those structures. optB88-vdW is close kin to rev-vdW-DF2, so their agreement shows little, and RPBE has no dispersion, so it binds large fragments too weakly. A star marks what is adsorbed. Each fragment is alone in its cell on a clean face, where a film that grows is crowded and rough. Energies are electronic, with no zero-point energy unless they say so. The slab is Mo24Si60, with its lowest 48 atoms held, in a cell of 1.24 nm² by 22.5 Å, with a dipole correction. Its k-mesh is 2×2 shifted for structures and 3×3 for energies, which are extrapolated from a Gaussian smearing of 0.2 eV. Each energy had a search for lower electronic states. rev-vdW-DF2's also tested for a magnet, and the other methods have spin only where it found one. Free molecules and solids were relaxed in rev-vdW-DF2 too, in cells and meshes of their own, and each method has one cutoff for them and the slab. Atoms count as bonded within 1.22 times the sum of their covalent radii plus 0.1 Å, and hollows of different stacking aren't told apart. Wavenumbers are with the slab held still, so by the reduced mass the stretch of a bond to one of its atoms is too low, by up to about half where that atom is much the lighter.", "search": "The learned potential PET-MAD relaxed 32 starts, which were made by docking it at random sites. It then tried 16 changes to the lowest. Another learned potential relaxed 48 more starts. DFT relaxed 2 of the proposed structures.", "known_errors": ["Against 9 binding energies of H, O and small molecules on Ru, Rh and Ir, derived from measurements, the mean absolute error was 0.33 eV (29% of the mean size) in rev-vdW-DF2, 0.49 (43%) in r²SCAN+rVV10, 0.33 (29%) in optB88-vdW and 0.29 (25%) in RPBE. In rev-vdW-DF2, all of them were too strong. RPBE's error is mostly that of NH₃ and two alkanes, which it binds too weakly or not at all. In rev-vdW-DF2, 7 differences between them of over 0.2 eV (0.61 on average) were 25% off, and 100% had the right sign. So rev-vdW-DF2 missed our pass mark (0.2 eV and 25%, with differences under 50% off and 85% right in sign). Trends between faces are barely tested. No measured case had a halogen, a precursor or a large ligand, or was on Mo or a compound.", "A random 75 early fragments were searched again, about three times as hard and from another seed. In rev-vdW-DF2 that found a state over 0.1 eV lower (3% of a mean formation energy) in 6 of them, by at most 0.8 eV. The larger ones among them had had about 50 to 65 starts on PET-MAD, where later ones have 112."], "formation_energy_eV": {"reaction": "NH3(g) → NH* + H2(g)", "rev-vdW-DF2": -0.6, "r²SCAN+rVV10": -0.6, "optB88-vdW": -0.67, "RPBE": -0.12, "range": "0.55 eV, 111% of their mean size (0.07 eV without RPBE)", "signs": "agree"}, "in_rev-vdW-DF2": {"bonded": "N to 1 Mo and 2 Si", "bonds_to_the_slab_Å": {"N1–Si(s)": [1.79, 1.84], "N1–Mo(s)": [2.27]}, "own_bonds_Å": {"N1–H2": 1.02}, "bader_charge_e": -1.42, "bader_charges_e": {"N1": -1.82, "H2": 0.4}, "work_function_eV": {"clean": 4.58, "with_it": 4.32}, "d_band_centre_of_the_bonded_atoms_when_clean_eV": -0.28, "largest_move_of_a_slab_atom_Å": 0.45, "wavenumbers_cm-1": "346 517 570 615 968 3415", "poses_and_their_eV_above_it_on_the_structures_mesh": [["N to 1 Mo and 2 Si", 0.0], ["N to 2 Si", 0.32]], "structure_Å": "N1 0.00 0.00 0.51; H2 -0.34 -0.32 1.42; Mo(s) -0.07 -1.54 -1.16; Si(s) -0.98 1.13 -0.47; Si(s) 1.79 -0.03 0.08"}, "run_times": ["a search for a fragment's poses with the learned potential PET-MAD (86 atoms): 92 s on 16 vCPUs (AMD EPYC).", "relaxations with a learned potential, and not DFT (86 atoms): 4 s on one shared H100.", "rev-vdW-DF2 relaxation of a slab, 3 runs (84 to 86 atoms): 23 to 55 s each on 16 vCPUs (AMD EPYC).", "rev-vdW-DF2 single point on a slab, with a search for lower electronic states, 3 runs (84 to 86 atoms): 14 to 152 s each on 16 vCPUs (AMD EPYC).", "r²SCAN+rVV10 single point on a slab, with a search for lower electronic states, 2 runs (84 to 86 atoms): 67 to 89 s each on 16 vCPUs (AMD EPYC).", "optB88-vdW single point on a slab, with a search for lower electronic states, 2 runs (84 to 86 atoms): 29 to 36 s each on 16 vCPUs (AMD EPYC).", "RPBE single point on a slab, with a search for lower electronic states, 2 runs (84 to 86 atoms): 15 to 23 s each on 16 vCPUs (AMD EPYC).", "rev-vdW-DF2 force constants of an adsorbate by finite differences in the DFT code (86 atoms): 150 s on 16 vCPUs (AMD EPYC)."]}